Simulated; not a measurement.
{"formula": "BaLa2MnN4", "space_group": "Cmcm", "property": "orbital make-up of the electronic states", "method": {"name": "r²SCAN, with Löwdin's projections of the states", "program": "our DFT code", "known_error": "In our tests on 61 crystals, our DFT code and VASP agreed within 0.05 eV on a centre and 1 point on a share nine times in ten, but another choice of orbitals often changes a share by 10 to 60% of itself, and typically moves a centre by 0.1 eV, or by 0.3 for an early metal's d and 0.7 for a metal's p."}, "notes": ["Our DFT code projects the states on free atoms' orbitals, made orthogonal by Löwdin's method, and our own script averages over energy, so counts and shares are approximate.", "A shell's centre is the mean energy of the middle 80% of its filled states, over all its element's atoms, and its marks are the means around their 10% and 90% points. Its count includes its share of the bonds, so a formally empty shell has one too.", "What a shell has below the lowest energy that is counted, as in the 2s bands of N, O and F, is left out, so its count can be short.", "Energies are from the Fermi level, and states are counted down to −12 eV, or −17 for Ba 5p. A shell may have gaps between its marks, so its centre is a mean and needn't be a level. Weight in a distant band can pull a mark far out, and the centre too.", "Densities of states are of both spins, and are converged to about 5%, except beside narrow peaks and in dips. Those at the Fermi level are averaged over about 0.1 eV, so beside a steep edge they take in its tail.", "The rest of the states lies in shells that aren't named, such as most elements' outer s, or in no orbital, as between the atoms. Most metals' empty p shells aren't projected on, so their neighbours' counts and shares take in part of that weight.", "The empty d shell of Ba is projected on for the shares, and not for the counts.", "The d shells of Ba and La are wide enough to take in part of the neighbours' states, so their weight in the filled states and at the Fermi level can be too high.", "The f shell of La is empty in the free atom, so its count is mixed in from other states, and its weight in the filled states and at the Fermi level depends much on the projection.", "These states are calculated without spin–orbit coupling, which would split Ba 5p.", "The remaining notes are on the crystal's structure and ground state.", "r²SCAN can give a metal moments that are too large, or that the real one lacks, and can choose the wrong order."], "caution": "The crystal's structure or ground state is in some doubt; see the notes after the results.", "structure": {"cell": {"a": 3.649, "b": 12.62, "c": 12.32}, "sites": [["Ba", "4c", 0, 0.1001, 0.25], ["La", "8f", 0, 0.3693, 0.0422], ["Mn", "4c", 0, 0.819, 0.25], ["N", "4a", 0, 0, 0], ["N", "4c", 0, 0.3815, 0.25], ["N", "8f", 0, 0.2601, 0.6291]], "relaxed_in": "r²SCAN", "starting_structure": "a calculated one from the Alexandria database"}, "values": {"filled_shells": {"Ba 5p": {"electrons_per_atom": 5.9, "centre_eV": -13.59, "lower_mark_eV": -14.6, "upper_mark_eV": -12.9}, "La 5d": {"electrons_per_atom": 1.5, "centre_eV": -2.82, "lower_mark_eV": -6.0, "upper_mark_eV": -1.2}, "La 4f": {"electrons_per_atom": 0.2, "centre_eV": -2.13, "lower_mark_eV": -4.9, "upper_mark_eV": -0.8}, "Mn 3d": {"electrons_per_atom": 5.1, "centre_eV": -3.7, "lower_mark_eV": -5.1, "upper_mark_eV": -1.0}, "N 2p": {"electrons_per_atom": 4.1, "centre_eV": -2.88, "lower_mark_eV": -4.7, "upper_mark_eV": -1.2}}, "states_at_the_fermi_level_per_eV_per_atom": 0.12, "mean_states_per_eV_per_atom_in_ranges_from_the_fermi_level": {"−1.5 to 0 eV": 0.33, "−0.3 to 0 eV": 0.15, "0 to 0.3 eV": 0.12, "0 to 1.5 eV": 0.41}, "shares_at_the_fermi_level_percent": {"N 2p": 37, "Mn 3d": 30, "La 5d": 18, "La 4f": 5, "Ba 5d": 4, "the rest": 5}, "states_at_the_fermi_level_per_eV_per_atom_of_its_element": {"Ba 5d": 0.038, "La 5d": 0.089, "La 4f": 0.022, "Mn 3d": 0.29, "N 2p": 0.09}}, "ground_state": {"method": "r²SCAN", "program": "our DFT code", "energy_above_hull_meV_per_atom": 52, "magnetic_order": "antiferromagnetic"}, "notes_on_the_results": {"notes": ["Within 1.5 eV of the Fermi level the density of states, per eV and atom and averaged over about 0.1 eV, is highest (0.81) at −1.00 eV. It stays above half of that from −1.28 to −0.83 eV. Within 1.5 eV of the Fermi level it is lowest (0.062) at −0.45 eV.", "The remaining notes are on the crystal's structure and ground state.", "Without a U, r²SCAN may turn an insulating nitride with moments into a metal: in our tests HSE06 opened a gap of over 0.3 eV in 12 of 40 such metals."]}, "run_times": {"this_property": ["Our DFT code, r²SCAN single point with density of states, 2 runs (16 atoms, 300 k-points, 2,166-point k-mesh for the density of states, spin-polarised): 5.2 to 6.0 min each on 16 vCPUs (AMD EPYC).", "Of these, the runs added for the analysis of the shells (methods run: r²SCAN) used 96 vCPU-minutes.", "Of these, the runs added for the analysis of the Fermi level (methods run: r²SCAN) used 84 vCPU-minutes.", "A calculation may also rest on runs that weren't added for it."]}}